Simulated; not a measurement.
{"formula": "RbMgScBr6", "space_group": "P-31c", "property": "orbital make-up of the electronic states", "method": {"name": "r²SCAN+rVV10, with Löwdin's projections of the states", "program": "our DFT code", "known_error": "In our tests on 61 crystals, our DFT code and VASP agreed within 0.05 eV on a centre and 1 point on a share nine times in ten, but another choice of orbitals often changes a share by 10 to 60% of itself, and typically moves a centre by 0.1 eV, or by 0.3 for an early metal's d and 0.7 for a metal's p."}, "notes": ["Our DFT code projects the states on free atoms' orbitals, made orthogonal by Löwdin's method, and our own script averages over energy, so counts and shares are approximate.", "A shell's centre is the mean energy of the middle 80% of its filled states, over all its element's atoms, and its marks are the means around their 10% and 90% points. Its count includes its share of the bonds, so a formally empty shell has one too.", "Energies are from the valence-band top, and states are counted down to −17 eV. A shell may have gaps between its marks, so its centre is a mean and needn't be a level. Weight in a distant band can pull a mark far out, and the centre too.", "The shares of the highest filled and the lowest empty state are means over any states that are degenerate with them. Those within 0.3 eV can differ, since a flatter band nearby can outweigh that state.", "The rest of the states lies in shells that aren't named, such as most elements' outer s, or in no orbital, as between the atoms. Most metals' empty p shells aren't projected on, so their neighbours' counts and shares take in part of that weight.", "The d shell of Sc is wide enough to take in part of the neighbours' states, so its weight in the filled states can be too high.", "These states are calculated without spin–orbit coupling, which would split Br 4p and Rb 4p.", "The remaining notes are on the crystal's structure and ground state.", "The gap of a halide in r²SCAN+rVV10 is typically 25 to 35% too narrow, by our tests."], "values": {"filled_shells": {"Rb 4p": {"electrons_per_atom": 6.0, "centre_eV": -8.91, "lower_mark_eV": -8.9, "upper_mark_eV": -8.9}, "Sc 3d": {"electrons_per_atom": 1.5, "centre_eV": null, "lower_mark_eV": null, "upper_mark_eV": -0.7}, "Br 4p": {"electrons_per_atom": 5.6, "centre_eV": -1.19, "lower_mark_eV": -2.5, "upper_mark_eV": -0.2}}, "shares_within_0.3_eV_of_the_valence_band_top_percent": {"Br 4p": 98, "Sc 3d": 1, "the rest": 1}, "shares_within_0.3_eV_of_the_conduction_band_bottom_percent": {"Sc 3d": 88, "Br 4p": 9, "the rest": 4}, "shares_of_the_highest_filled_state_percent": {"Br 4p": 99, "Sc 3d": 1}, "shares_of_the_lowest_empty_state_percent": {"Sc 3d": 88, "Br 4p": 5, "the rest": 7}}, "structure": {"cell": {"a": 6.862, "c": 14.996}, "sites": [["Rb", "2b", 0, 0, 0], ["Mg", "2c", "1/3", "2/3", 0.25], ["Sc", "2d", "2/3", "1/3", 0.25], ["Br", "12i", 0.0017, 0.3703, 0.6479]], "relaxed_in": "r²SCAN+rVV10", "starting_structure": "a calculated one from the Alexandria database"}, "ground_state": {"method": "r²SCAN+rVV10", "program": "our DFT code", "energy_above_hull_meV_per_atom": 28, "magnetic_order": "none"}, "notes_on_the_results": {"notes": ["Part of Sc 3d lies far down, among the s bands, which pull its lower mark down to −8.7 eV, and can pull its centre too, which comes out at −1.86 eV, so neither is given as a value.", "The highest energy at which Rb 4p holds most of the states is −8.85 eV, and the next band begins 5.70 eV above that."]}, "run_times": {"this_property": ["Our DFT code, r²SCAN+rVV10 single point with density of states (18 atoms, 75 k-points, 400-point k-mesh for the density of states): 50 s on 16 vCPUs (Intel Xeon)."]}}